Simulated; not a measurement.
{"material": "amorphous SiO₂/largely crystalline HfO₂ with an oxide layer of 75% Ba and 25% Ta", "family": "dipole layers between amorphous silica and largely crystalline hafnia", "design": {"dopant": "Ta", "codopant": "Ba", "share": 75}, "added_cations_1e14_per_cm2": {"Ba": 5.44, "Ta": 1.81}, "method": "Learned potentials made this structure. NEP89 quenched the two films, and PET-MAD relaxed them, and then, with every mass set to 25 u, melted the middle of the stack at 5000 K, held it at 3200 K for 4.5 ps, cooled it to 1400 K in 9 ps and then to 100 K, and relaxed it. r²SCAN at 500 eV (PAW, Γ point, dipole correction) then relaxed it for up to 12 steps, towards 0.12 eV/Å. Atoms tagged 0 stayed where the potentials put them, and those tagged 2 moved as one body. The undoped stacks' and crystalline oxides' values were calculated beforehand in the DFT code, with the same PAW files. A threshold shift is the vacuum step of a blank, which is the same stack with a layer of HfO₂, less this stack's.", "check_against_measurements": "This method missed its check: for six elements, differences between mean shifts were 0.32 V off, where 0.25 was allowed and predicting no change gives 0.44. That supports a large change's direction, and not its size. The other quantities are unchecked. No measured shift was compared for Ba.", "limits": "There is no silicon channel, gate metal or fixed charge, and the layer was put at the interface by hand. The potentials have no explicit long-range electrostatics. PET-MAD's energies favour large dipoles more than r²SCAN's do, so it probably exaggerates differences between layers. The slab's free faces can set its gap. The melt's height is fixed by an assumed volume for each oxide, which the added thickness mostly repeats.", "note": "This is one small glass. Its step scatters from glass to glass by 0.6 to 1.2 V, depending on the layer, so only the mean of many is a prediction. A state's shares are as the DFT code divides it among the atoms, and another division would give other shares.", "zero_of_the_shifts": "The blank only adds HfO₂ to HfO₂, which should shift nothing, yet its vacuum step lies 0.26 ± 0.05 V from that of the stack with no layer, for an unknown cause. So the zero of these shifts is unsure by about that much, and those from the blank were mostly more negative than the measured ones.", "threshold_shift_of_all_cells_V": {"mean": -1.09, "standard_error": 0.079, "cells": 127, "mean_from_the_stack_with_no_layer": -0.825}, "r2SCAN": {"vacuum_step_hafnia_less_silica_eV": 0.337, "slab_gap_eV": 3.819, "highest_filled_state_shares": {"Si": 0.02, "O": 0.95, "Hf": 0.02, "Ba": 0.01, "Ta": 0.0}, "lowest_empty_state_shares": {"Si": 0.3, "O": 0.69, "Hf": 0.0, "Ba": 0.01, "Ta": 0.0}, "threshold_shift_V": -1.585, "largest_force_left_eV_per_angstrom": 0.081, "dopants": {"Ba": {"effective_coordination_number": 6.15, "oxygen_bond_angstrom": 2.752, "share_of_its_oxygens_on_Si": 0.48, "share_of_its_oxygens_on_Hf": 0.58}, "Ta": {"effective_coordination_number": 4.7, "oxygen_bond_angstrom": 1.923, "share_of_its_oxygens_on_Si": 0.45, "share_of_its_oxygens_on_Hf": 0.45}}, "Si_O_Si_bridges": 41, "oxygens_on_one_Si": 14, "O_O_bonds": 0}, "structure_from_the_learned_potentials": {"cell_angstrom": [10.5, 10.5, 30.0], "elements": "Si O O O O O O Si O Si O O Si O Si Si O O O O O O O Si O Si Si Si O Si O O Si O Si O O O Si Si O O O O O O Si Si O O O O O O Si Si O O O O O Si Si O O O O Si O Si O Si Hf O O Hf O O Hf Hf Hf O O Hf O O Hf O O O O O O Hf Hf O O Hf O O O O O O O O Hf O O Hf O O Hf Hf O O Hf O O O O O O Hf O Hf O O O Hf O O O Hf Hf Hf Hf O O O O O Hf Hf Ba O O O Ba O O Ba O Ba O Ba O O O Ba Ta O Ta", "tags": "1110101010101110100110010101011000111110100101100001110011010011010000012111122211122211212122121112111211122212212212112221211112122121212122221111111111111111111", "positions_angstrom": [[4.326, 5.381, 11.761], [4.992, 0.706, 15.508], [9.67, 9.33, 11.74], [4.388, 4.452, 6.253], [3.12, 9.537, 14.568], [7.135, 4.186, 6.186], [2.356, 2.156, 11.996], [8.097, 5.47, 6.562], [4.858, 1.234, 11.878], [2.338, 1.19, 5.998], [6.488, 1.545, 9.923], [5.652, 2.505, 7.631], [5.746, 6.319, 9.213], [7.139, 6.722, 9.894], [1.342, 5.655, 12.209], [0.326, 8.301, 8.622], [7.619, 8.507, 13.252], [5.387, 7.601, 8.231], [7.51, 8.94, 7.164], [8.659, 0.406, 13.731], [1.646, 7.488, 14.708], [2.685, 3.723, 7.965], [7.8, 0.941, 7.755], [1.053, 2.87, 11.309], [9.202, 10.196, 5.609], [3.791, 2.307, 11.267], [0.176, 9.542, 5.94], [3.668, 10.4, 15.865], [9.549, 5.746, 5.861], [6.467, 1.376, 11.566], [10.21, 7.139, 16.986], [5.148, 8.707, 5.969], [6.307, 1.23, 8.402], [0.181, 9.492, 7.554], [1.593, 9.025, 14.196], [4.343, 3.822, 11.35], [9.384, 7.787, 9.284], [4.628, 6.238, 10.378], [8.682, 6.313, 9.526], [5.132, 10.328, 6.225], [2.933, 6.052, 12.305], [1.743, 5.409, 6.025], [5.978, 4.854, 8.467], [4.243, 9.531, 17.12], [0.517, 6.892, 7.832], [0.976, 2.427, 9.683], [7.609, 7.687, 14.688], [0.481, 6.482, 6.258], [0.49, 7.967, 5.473], [2.345, 2.781, 5.54], [3.814, 0.568, 5.68], [7.113, 10.375, 11.716], [1.151, 8.795, 9.933], [9.25, 5.324, 10.595], [2.765, 4.144, 6.395], [6.256, 7.944, 6.9], [5.388, 5.866, 12.87], [7.252, 2.591, 12.137], [8.501, 5.274, 8.137], [3.523, 1.954, 9.687], [6.557, 0.323, 5.562], [7.849, 10.387, 6.493], [8.374, 9.8, 12.603], [0.536, 6.996, 11.767], [1.267, 0.123, 5.368], [10.177, 2.517, 11.952], [5.297, 0.058, 7.851], [2.272, 2.344, 8.711], [1.971, 1.234, 7.581], [5.749, 4.013, 7.076], [7.004, 6.656, 6.282], [0.596, 8.577, 11.479], [10.002, 2.226, 24.197], [8.486, 3.806, 18.353], [7.435, 3.908, 20.959], [9.793, 5.323, 17.907], [10.144, 3.585, 20.501], [3.604, 3.975, 24.623], [2.162, 7.474, 23.102], [4.753, 5.723, 24.19], [5.809, 0.506, 17.49], [4.214, 3.908, 14.26], [1.666, 7.413, 20.792], [10.0, 5.725, 24.205], [6.002, 5.724, 22.605], [6.044, 0.473, 24.571], [1.123, 2.243, 20.431], [2.196, 3.959, 20.981], [8.852, 7.477, 24.632], [5.074, 0.06, 19.591], [8.856, 0.482, 24.632], [9.51, 8.744, 19.74], [8.853, 3.974, 24.627], [4.751, 9.221, 24.195], [0.779, 9.206, 20.419], [0.752, 9.219, 22.62], [6.093, 7.227, 14.909], [7.384, 5.746, 19.986], [1.906, 2.213, 18.611], [0.795, 3.977, 24.57], [6.99, 7.526, 20.818], [0.691, 5.114, 13.575], [0.27, 9.69, 14.757], [3.28, 9.222, 22.808], [7.031, 9.386, 18.38], [1.857, 0.428, 21.031], [0.776, 5.46, 20.539], [8.531, 2.227, 22.808], [0.796, 0.476, 24.57], [7.417, 7.476, 23.098], [4.104, 5.676, 16.248], [3.604, 7.474, 24.622], [10.003, 9.225, 24.207], [6.53, 3.624, 17.597], [8.53, 9.228, 22.821], [3.276, 5.724, 22.806], [0.902, 0.696, 17.699], [0.759, 2.224, 22.614], [10.116, 1.162, 19.496], [7.6, 0.582, 20.98], [0.75, 5.728, 22.618], [3.283, 2.223, 22.813], [6.045, 3.98, 24.57], [8.472, 2.352, 20.018], [3.605, 0.472, 24.626], [8.726, 8.348, 17.948], [7.52, 0.889, 16.33], [1.199, 5.373, 18.597], [6.7, 4.327, 15.689], [7.418, 0.477, 23.104], [9.447, 5.956, 19.984], [8.529, 5.727, 22.817], [6.044, 7.47, 24.566], [0.034, 6.359, 15.09], [7.415, 3.977, 23.098], [6.531, 9.55, 20.334], [4.751, 2.224, 24.202], [1.583, 9.55, 18.642], [6.005, 2.23, 22.62], [8.166, 8.725, 15.805], [0.794, 7.476, 24.58], [6.005, 9.22, 22.613], [2.166, 3.973, 23.097], [2.167, 0.473, 23.099], [4.922, 8.579, 12.806], [1.384, 4.453, 11.13], [9.796, 9.95, 17.301], [1.696, 9.152, 12.536], [3.003, 7.414, 17.846], [2.355, 0.739, 16.302], [4.934, 2.421, 17.533], [8.862, 3.394, 13.949], [10.238, 1.632, 16.086], [4.682, 2.598, 20.311], [5.842, 4.86, 18.957], [2.598, 3.405, 16.18], [6.984, 1.901, 18.752], [8.66, 6.468, 14.48], [10.433, 4.664, 16.104], [8.764, 3.079, 9.84], [5.245, 5.257, 14.862], [7.93, 6.446, 18.084], [9.119, 0.201, 15.646]]}, "structure_after_r2SCAN": {"cell_angstrom": [10.5, 10.5, 30.0], "elements": "Si O O O O O O Si O Si O O Si O Si Si O O O O O O O Si O Si Si Si O Si O O Si O Si O O O Si Si O O O O O O Si Si O O O O O O Si Si O O O O O Si Si O O O O Si O Si O Si Hf O O Hf O O Hf Hf Hf O O Hf O O Hf O O O O O O Hf Hf O O Hf O O O O O O O O Hf O O Hf O O Hf Hf O O Hf O O O O O O Hf O Hf O O O Hf O O O Hf Hf Hf Hf O O O O O Hf Hf Ba O O O Ba O O Ba O Ba O Ba O O O Ba Ta O Ta", "tags": "1110101010101110100110010101011000111110100101100001110011010011010000012111122211122211212122121112111211122212212212112221211112122121212122221111111111111111111", "positions_angstrom": [[4.378, 5.353, 11.779], [5.403, 0.386, 15.458], [9.833, 9.393, 11.74], [4.388, 4.452, 6.253], [3.38, 9.382, 14.566], [7.135, 4.186, 6.186], [2.401, 2.172, 11.98], [8.097, 5.47, 6.562], [4.916, 1.222, 11.866], [2.338, 1.19, 5.998], [6.535, 1.463, 9.933], [5.652, 2.505, 7.631], [5.756, 6.32, 9.218], [7.154, 6.746, 9.869], [1.372, 5.623, 12.146], [0.326, 8.301, 8.622], [7.892, 8.488, 13.299], [5.387, 7.601, 8.231], [7.51, 8.94, 7.164], [8.914, 0.398, 13.815], [1.833, 7.368, 14.544], [2.685, 3.723, 7.965], [7.8, 0.941, 7.755], [1.087, 2.861, 11.292], [9.202, 10.196, 5.609], [3.842, 2.296, 11.257], [0.176, 9.542, 5.94], [4.024, 10.19, 15.87], [9.549, 5.746, 5.861], [6.534, 1.362, 11.594], [10.553, 6.979, 17.005], [5.148, 8.707, 5.969], [6.307, 1.23, 8.402], [0.181, 9.492, 7.554], [1.844, 8.931, 14.146], [4.422, 3.799, 11.343], [9.379, 7.808, 9.265], [4.67, 6.222, 10.398], [8.695, 6.327, 9.52], [5.132, 10.328, 6.225], [2.965, 5.962, 12.281], [1.743, 5.409, 6.025], [5.978, 4.854, 8.467], [4.585, 9.329, 17.138], [0.517, 6.892, 7.832], [0.981, 2.387, 9.675], [7.894, 7.634, 14.725], [0.481, 6.482, 6.258], [0.49, 7.967, 5.473], [2.345, 2.781, 5.54], [3.814, 0.568, 5.68], [7.25, 10.399, 11.839], [1.199, 8.783, 9.897], [9.264, 5.352, 10.593], [2.765, 4.144, 6.395], [6.256, 7.944, 6.9], [5.436, 5.83, 12.897], [7.32, 2.597, 12.122], [8.501, 5.274, 8.137], [3.544, 1.959, 9.671], [6.557, 0.323, 5.562], [7.849, 10.387, 6.493], [8.57, 9.831, 12.673], [0.617, 7.002, 11.73], [1.267, 0.123, 5.368], [10.219, 2.486, 11.94], [5.297, 0.058, 7.851], [2.272, 2.344, 8.711], [1.971, 1.234, 7.581], [5.749, 4.013, 7.076], [7.004, 6.656, 6.282], [0.732, 8.586, 11.476], [10.434, 2.032, 24.235], [8.871, 3.61, 18.35], [7.844, 3.704, 20.987], [10.171, 5.16, 17.931], [10.54, 3.384, 20.543], [4.036, 3.781, 24.662], [2.594, 7.28, 23.14], [5.185, 5.529, 24.228], [6.19, 0.294, 17.503], [4.482, 3.79, 14.331], [2.07, 7.224, 20.808], [10.433, 5.531, 24.244], [6.434, 5.53, 22.643], [6.476, 0.279, 24.609], [1.521, 2.045, 20.481], [2.599, 3.768, 21.01], [9.285, 7.282, 24.67], [5.47, -0.189, 19.63], [9.288, 0.288, 24.67], [9.901, 8.558, 19.778], [9.286, 3.78, 24.665], [5.183, 9.027, 24.234], [1.175, 9.023, 20.469], [1.184, 9.025, 22.658], [6.378, 7.145, 14.899], [7.776, 5.538, 20.023], [2.321, 2.008, 18.665], [1.228, 3.783, 24.608], [7.379, 7.325, 20.83], [0.728, 5.022, 13.485], [0.561, 9.637, 14.746], [3.712, 9.028, 22.846], [7.433, 9.23, 18.409], [2.283, 0.233, 21.066], [1.163, 5.253, 20.577], [8.964, 2.033, 22.846], [1.228, 0.281, 24.608], [7.85, 7.282, 23.137], [4.331, 5.633, 16.259], [4.036, 7.279, 24.661], [10.435, 9.031, 24.245], [6.914, 3.403, 17.607], [8.963, 9.034, 22.859], [3.708, 5.53, 22.845], [1.321, 0.496, 17.754], [1.191, 2.03, 22.653], [10.532, 0.955, 19.539], [8.022, 0.397, 21.014], [1.182, 5.534, 22.656], [3.715, 2.028, 22.852], [6.477, 3.786, 24.609], [8.864, 2.155, 20.038], [4.037, 0.278, 24.665], [9.117, 8.19, 17.987], [7.899, 0.87, 16.4], [1.583, 5.181, 18.623], [6.934, 4.244, 15.729], [7.851, 0.282, 23.142], [9.834, 5.737, 20.02], [8.962, 5.533, 22.855], [6.476, 7.276, 24.604], [0.299, 6.235, 15.102], [7.848, 3.783, 23.136], [6.96, 9.355, 20.382], [5.183, 2.03, 24.241], [1.979, 9.336, 18.686], [6.437, 2.036, 22.658], [8.468, 8.652, 15.852], [1.227, 7.282, 24.618], [6.437, 9.026, 22.651], [2.598, 3.779, 23.136], [2.6, 0.278, 23.138], [5.214, 8.535, 12.855], [1.384, 4.441, 11.035], [10.181, 9.788, 17.323], [1.893, 9.123, 12.486], [3.573, 7.231, 18.189], [2.763, 0.588, 16.344], [5.319, 2.191, 17.524], [9.004, 3.3, 14.017], [10.642, 1.502, 16.18], [5.091, 2.35, 20.35], [6.236, 4.648, 18.962], [2.887, 3.288, 16.291], [7.335, 1.715, 18.821], [8.924, 6.402, 14.522], [10.762, 4.52, 16.1], [8.78, 3.088, 9.892], [5.474, 5.182, 14.898], [8.319, 6.282, 18.141], [9.487, 0.12, 15.718]]}, "run_times": ["melt and quench of 2 cells with the learned potential PET-MAD, 64 runs (163 atoms): 2,052 to 5,131 s each on 4 vCPUs (AMD EPYC, Intel Xeon).", "r²SCAN relaxation, 128 runs (163 atoms): 124 to 1,197 s each on 16 vCPUs (AMD EPYC, Intel Xeon).", "HSE06 single point, 4 runs (163 atoms): 412 to 1,347 s each on 16 vCPUs (AMD EPYC, Intel Xeon)."]}